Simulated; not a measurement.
{"formula": "V2IrB2", "space_group": "Pnnm", "property": "Bader charges", "method": {"name": "r²SCAN, with Bader's analysis of the density", "program": "our DFT code", "known_error": "In our tests on over 100 crystals, our DFT code's and VASP's mean charges of an element differed by 0.01 e in the median, and by about 0.3 e at most, in perchlorates, where our DFT code's match a calculation with all the electrons."}, "notes": ["Sites are numbered by element in the order of the structure's list, and are given only where an element's atoms differ by 0.05 e or more.", "A Bader charge is not an oxidation state: in a salt it's usually smaller, and in an alloy it also counts how the atoms share the space.", "Our own script averages the atoms' charges, and gives any maximum of the density on a bond between two like atoms of a non-metal or metalloid to those atoms.", "Electrons between the atoms, as in an electride, count as an atom's unless the density has a maximum there.", "The values leave out spin–orbit coupling."], "values": {"mean_charges_e": {"V": 1.22, "Ir": -1.02, "B": -0.72}, "charges_of_unlike_sites_e": {"B1": -0.67, "B2": -0.76}, "mean_basin_volumes_Å3": {"V": 8.6, "Ir": 17.1, "B": 8.1}}, "structure": {"cell": {"a": 7.134, "b": 9.226, "c": 3.074}, "sites": [["V", "4g", 0.0737, 0.1397, 0], ["V", "4g", 0.3153, 0.8677, 0], ["Ir", "4g", 0.1274, 0.6043, 0], ["B", "4g", 0.3755, 0.2678, 0], ["B", "4g", 0.3854, 0.4604, 0]], "relaxed_in": "r²SCAN", "starting_structure": "a calculated one from the Materials Project"}, "ground_state": {"method": "r²SCAN", "program": "our DFT code", "energy_above_hull_meV_per_atom": 50, "magnetic_order": "none"}, "run_times": {"this_property": ["Our DFT code, r²SCAN single point with Bader charges (20 atoms, 440 k-points): 21 s on 16 vCPUs (AMD EPYC)."]}}